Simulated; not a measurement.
{"formula": "YbS", "space_group": "Fm-3m", "property": "the optical frequencies, with the atoms that move in each", "method": {"name": "lattice dynamics at Γ, starting from the crystal as relaxed in vdW-DF-cx", "program": "VASP 6.6.1", "run_in": "vdW-DF-cx", "as_run": ["VASP calculated the vibrations at Γ from displacements in vdW-DF-cx, for the relaxed crystal."], "in_general": "The harmonic frequencies at the zone centre of the primitive cell are calculated in the ground state's own method and magnetic order, for a metal or an insulator. They leave out the longitudinal shift, anharmonicity and the rest of the zone, so they can't show that a crystal is stable. Against 15 or more crystals' measurements, r²SCAN's and HSE06's highest frequency was typically 2 or 3% off, more if soft. Our DFT code gives the force constants, or VASP the forces on displaced atoms, from which our own scripts take them. The scripts impose the crystal's symmetry and the acoustic sum rule, and find the modes."}, "notes": ["VASP calculated the vibrations at Γ from displacements in vdW-DF-cx, for the relaxed crystal."], "values": {"lowest_optical_vibration_at_Γ_in_cm⁻¹": 240, "highest_vibration_at_Γ_without_the_longitudinal_shift_in_cm⁻¹": 240}, "structure": {"cell": {"a": 5.488}, "sites": [["Yb", "4a", 0, 0, 0], ["S", "4b", 0.5, 0.5, 0.5]], "relaxed_in": "vdW-DF-cx", "starting_structure": "a measured one from the Crystallography Open Database"}, "notes_on_the_results": {"notes": ["Optical vibrations at Γ in cm⁻¹: 240 (×3). Its kinetic energy is 84% S and 16% Yb.", "Each element's frequency in cm⁻¹, if one of its atoms moved in every primitive cell, all in step, with the other atoms held, as a root mean square over sites and directions: Yb 95 and S 220. That leaves out the forces between an atom and its own copies, the nearest 3.9 Å away, so an atom that moved alone could be far faster. The root mean square of all the frequencies at Γ, with the three acoustic ones as zero, is 169 cm⁻¹."]}, "run_times": {"this_calculation": ["VASP, vdW-DF-cx forces in one displaced cell for Γ phonons, 2 runs (2 atoms, 17×17×17 k-mesh): 99 s to 1.9 min each on 16 vCPUs."]}}